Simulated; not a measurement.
{"formula": "Tl2BaNp3O12", "space_group": "C2/m", "property": "magnetic ground state among collinear orders", "method": {"name": "r²SCAN+U (U = 1 eV on Np)", "program": "dft", "known_error": "Our tests don't give its error for the magnetic order of a compound of Np or Pu, and it can choose the wrong order, or give one to a crystal that really has none."}, "notes": ["The moments are spins alone, and a site's is that within a sphere whose radius is about 0.4 of its atom's shortest bond.", "A label such as Np1 counts that element's sites, in the structure's order.", "The values with spin–orbit coupling rest on a further run, with no atom moved and the spins started along c. All the others leave it out. A small change in an actinide's spin doesn't show that the coupling matters little.", "The moments on neptunium are the spins alone, without the orbital moment, which opposes the spin and is usually as large or larger. The real moments on neptunium, and their order, may be quite different, or they may vanish.", "With spin–orbit coupling a gap in r²SCAN+U is usually too narrow, so it needn't be nearer the real one than the gap without.", "With a U, an order of the f orbitals can distort a crystal far more than it really does."], "caution": "Some of these results are doubtful; see the notes after them.", "values": {"magnetic_order": "ferromagnetic", "kind_of_order_is_decided_in_this_method": false, "net_moment_μB_per_formula_unit": 1.0, "magnetisation_T": 0.036, "site_moments_μB": {"Np1": 0.88, "O1": -0.04}, "with_spin_orbit": {"sizes_of_spin_moments_μB": {"Np": {"from": 0.01, "to": 0.82}}, "net_spin_moment_μB_per_formula_unit": 0.94}, "without_it_on_the_same_k_points": {"sizes_of_spin_moments_μB": {"Np": {"from": 0.01, "to": 0.88}}, "net_spin_moment_μB_per_formula_unit": 1.0}, "list_of_orders": [{"order": "spins opposed in all of the Np1–Np1 pairs at 7.34 Å and all at 7.36 Å", "energy_meV_per_magnetic_atom": 0.0}, {"order": "parallel spins", "energy_meV_per_magnetic_atom": 0}, {"order": "spins opposed in none of the Np1–Np1 pairs at 7.34 Å and half at 7.36 Å", "energy_meV_per_magnetic_atom": 0.2}, {"order": "spins opposed in all of the Np1–Np1 pairs at 7.34 Å and half at 7.36 Å", "energy_meV_per_magnetic_atom": 0.2}]}, "structure": {"cell": {"a": 12.302, "b": 8.078, "c": 7.336, "beta": 118.43}, "sites": [["Tl", "4i", 0.3777, 0, 0.5984], ["Ba", "2a", 0, 0, 0], ["Np", "2c", 0, 0, 0.5], ["Np", "4e", 0.25, 0.25, 0], ["O", "4i", 0.1324, 0, 0.4473], ["O", "4i", 0.2609, 0, 0.1044], ["O", "8j", 0.0831, 0.1864, 0.746], ["O", "8j", 0.1624, 0.2945, 0.1388]], "relaxed_in": "r²SCAN+U (U = 1 eV on Np)", "starting_structure": "a calculated one from the Alexandria database"}, "ground_state": {"method": "r²SCAN+U", "program": "dft", "energy_above_hull_meV_per_atom": 102}, "notes_on_the_results": {"notes": ["By their coarse meshes of k-points, the list's energies can be several meV off.", "The crystal's relaxation began in space group R-3m with 18 atoms in the primitive cell, and didn't keep that symmetry.", "The magnetic order is undecided, since the lowest states are too close to rank with confidence. One of them has opposed spins and no net moment, and the values are for another. The spins lie 7.3 Å or more apart and hardly couple, so they would be paramagnetic at all but the lowest temperatures.", "This is the lowest state found from seven collinear starts. The list's distances and energies, per magnetic atom, are from rougher runs with fewer k-points, on the structure relaxed from parallel spins. With the full k-points, and relaxed only where that promised a gain, the best other state lies within 0.1 meV per magnetic atom of it. The list leaves out further states, from +0.4 up. The atoms that count as magnetic here are 1/3 of the Np.", "The electrons with a U may settle in several states, and this is the lowest that a search found in this cell. The orbitals with a U have less symmetry than the starting structure, and the atoms were free to follow. A run that starts from free atoms' orbitals, with high parallel spins, ends instead in a metal with moments of 0.3 μB. That lies 18 meV per atom above the lowest state that a search of the orbitals finds, with both on a starting guess that a learned potential had relaxed and DFT hadn't."]}}